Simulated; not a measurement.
{"formula": "K2Pt(NO2)3Cl3", "space_group": "P2_1/m", "property": "orbital make-up of the electronic states", "method": {"name": "r²SCAN, with Löwdin's projections of the states", "program": "our DFT code", "known_error": "In our tests on 61 crystals, our DFT code and VASP agreed within 0.05 eV on a centre and 1 point on a share nine times in ten, but another choice of orbitals often changes a share by 10 to 60% of itself, and typically moves a centre by 0.1 eV, or by 0.3 for an early metal's d and 0.7 for a metal's p."}, "notes": ["Our DFT code projects the states on free atoms' orbitals, made orthogonal by Löwdin's method, and our own script averages over energy, so counts and shares are approximate.", "A shell's centre is the mean energy of the middle 80% of its filled states, over all its element's atoms, and its marks are the means around their 10% and 90% points. Its count includes its share of the bonds, so a formally empty shell has one too.", "Energies are from the valence-band top, and states are counted down to −12 eV, or −17 for K 3p. A shell may have gaps between its marks, so its centre is a mean and needn't be a level. Weight in a distant band can pull a mark far out, and the centre too.", "The shares of the highest filled and the lowest empty state are means over any states that are degenerate with them. Those within 0.3 eV can differ, since a flatter band nearby can outweigh that state.", "The rest of the states lies in shells that aren't named, such as most elements' outer s, or in no orbital, as between the atoms. Most metals' empty p shells aren't projected on, so their neighbours' counts and shares take in part of that weight.", "These states are calculated without spin–orbit coupling, which would split Pt 5d.", "The remaining notes are on the crystal's structure and ground state.", "In our tests on compounds of Rh, Ir, Pd, Pt or Au with oxygen or a halogen, the gap in r²SCAN was typically 30 to 50% narrower than HSE06's, which may itself be too wide."], "caution": "Some of these results are doubtful; see the notes after them.", "values": {"filled_shells": {"K 3p": {"electrons_per_atom": 6.0, "centre_eV": -10.96, "lower_mark_eV": -11.2, "upper_mark_eV": -10.5}, "Pt 5d": {"electrons_per_atom": 8.1, "centre_eV": -2.8, "lower_mark_eV": -6.1, "upper_mark_eV": -0.4}, "N 2p": {"electrons_per_atom": 2.5, "centre_eV": -7.33, "lower_mark_eV": -10.1, "upper_mark_eV": -4.9}, "Cl 3p": {"electrons_per_atom": 5.5, "centre_eV": -1.1, "lower_mark_eV": -3.4, "upper_mark_eV": -0.1}, "O 2p": {"electrons_per_atom": 4.4, "centre_eV": -3.26, "lower_mark_eV": -8.0, "upper_mark_eV": -0.3}}, "shares_within_0.3_eV_of_the_valence_band_top_percent": {"Cl 3p": 60, "O 2p": 29, "Pt 5d": 6, "N 2p": 2, "the rest": 3}, "shares_within_0.3_eV_of_the_conduction_band_bottom_percent": {"Pt 5d": 34, "Cl 3p": 21, "O 2p": 15, "N 2p": 13, "the rest": 17}, "shares_of_the_highest_filled_state_percent": {"Cl 3p": 74, "O 2p": 13, "Pt 5d": 9, "N 2p": 2, "the rest": 2}, "shares_of_the_lowest_empty_state_percent": {"Pt 5d": 36, "Cl 3p": 19, "O 2p": 12, "N 2p": 12, "the rest": 21}}, "structure": {"cell": {"a": 6.545, "b": 7.608, "c": 10.96, "beta": 100.12}, "sites": [["K", "2e", 0.1193, 0.25, 0.1151], ["K", "2e", 0.7048, 0.25, 0.463], ["Pt", "2e", 0.393, 0.25, 0.755], ["N", "2e", 0.5726, 0.25, 0.9316], ["N", "4f", 0.1995, 0.0559, 0.8005], ["Cl", "2e", 0.2058, 0.25, 0.5477], ["Cl", "4f", 0.3867, 0.5273, 0.3027], ["O", "2e", 0.4917, 0.25, 0.0237], ["O", "2e", 0.7589, 0.25, 0.9348], ["O", "4f", 0.1411, 0.0628, 0.9], ["O", "4f", 0.1477, 0.5611, 0.7255]], "relaxed_in": "r²SCAN", "starting_structure": "a calculated one from the Materials Project"}, "ground_state": {"method": "r²SCAN", "program": "our DFT code", "energy_above_hull_meV_per_atom": 5, "magnetic_order": "none"}, "notes_on_the_results": {"notes": ["What a shell has below the lowest energy that is counted, as in the 2s bands of N, O and F, is left out, so its count can be short. That limit may run through a band here, so the marks and centres of N 2p may depend on it.", "The highest energy at which K 3p holds most of the states is −10.87 eV, and the next band begins 0.15 eV above that."]}, "run_times": {"this_property": ["Our DFT code, r²SCAN single point with density of states (30 atoms, 48 k-points, 432-point k-mesh for the density of states): 83 s on 16 vCPUs (AMD EPYC)."]}}